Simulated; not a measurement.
{"formula": "CaAg2ZrF8", "space_group": "Pmmm", "property": "refractive index and optical absorption", "method": {"name": "r²SCAN by independent particles, moved to HSE06's gap, without excitons, local fields, phonons or spin–orbit coupling", "program": "dft", "known_error": "In our tests on 54 crystals with direct gaps over 1.2 eV, it missed the refractive index measured below the gap by 3% on average, while Abbe numbers were about a quarter too high, and absorption near the edge was often only half the measured."}, "notes": ["The onsets rest on HSE06's gap, which is too narrow in such halides, and leave out excitons, which lower a real edge and so take back part of that error. In our tests on five, that gap lay from 1.5 eV under the measured edge of absorption to 0.3 above it.", "The remaining notes are on the crystal's structure and ground state.", "r²SCAN puts Cu's and Ag's filled d levels too high, so such a compound's gap is typically 1 to 2 eV too narrow, and can close."], "caution": "Some of these results are doubtful; see the notes after them.", "structure": {"cell": {"a": 3.732, "b": 5.867, "c": 7.608}, "sites": [["Ag", "2q", 0, 0, 0.235], ["Ca", "1f", 0.5, 0.5, 0], ["Zr", "1h", 0.5, 0.5, 0.5], ["F", "2m", 0, 0.2729, 0], ["F", "2n", 0, 0.3023, 0.5], ["F", "4v", 0.5, 0.2889, 0.2815]], "relaxed_in": "r²SCAN", "starting_structure": "a calculated one from the Alexandria database"}, "values": {"refractive_index_at_long_wavelengths": 1.6, "electronic_permittivity": 2.57, "refractive_index_at_589_nm": 1.62, "refractive_index_at_589_nm_by_polarisation": {"along a": 1.61, "along b": 1.62, "along c": 1.62}, "birefringence_at_long_wavelengths": 0.013, "birefringence_at_589_nm": 0.015, "abbe_number": 58, "onset_of_direct_absorption_at_1_per_μm_eV": 5.2, "onset_above_band_gap_eV": 0.67, "onset_of_direct_absorption_at_10_per_μm_eV": 5.53, "direct_absorption_at_589_nm_per_μm": 0, "efficiency_of_an_ideal_solar_cell_0.5_μm_thick_by_direct_absorption_percent": 0.0}, "ground_state": {"method": "r²SCAN", "program": "dft", "energy_above_hull_meV_per_atom": 61, "magnetic_order": "none"}, "notes_on_the_results": {"notes": ["Every transition is moved up by 1.57 eV, which makes the least direct gap 4.59 eV, as in HSE06. The band gap in HSE06 is 4.53 eV, and without phonons nothing is absorbed between the two.", "The transition across r²SCAN's least direct gap, at Γ, is forbidden or nearly so: its Kane energy 2|p|²/m is under 0.01 eV. The first transition at that point whose mean Kane energy is 1 eV or more lies 2.73 eV higher.", "Direct absorption that is under 1 per μm, but can still matter in a thick piece, begins at the least direct gap of 4.59 eV.", "Some polarisation reaches 1 per μm at 5.12 eV, and at 5.31 eV all of them do, a spread of 0.19 eV. By axis, it is first reached at 5.31 eV along a, 5.12 eV along b and 5.24 eV along c.", "Up to 12 eV, the mean ε₂, smoothed by 0.1 eV, has peaks of 0.72 at 5.6 eV, 2.3 at 10.1 eV, 2.2 at 10.5 eV and 2.6 at 11.7 eV.", "Spin–orbit coupling, which is left out, narrows the band gap by 0.07 eV, and may move the onsets by as much."]}, "run_times": {"this_property": ["HSE06 single point with band energies (12 atoms, 72 k-points, bands at 4 k-points): 22 s on 16 vCPUs (AMD EPYC).", "r²SCAN single point with independent-particle optics (12 atoms, 96 k-points, 48-point k-mesh for the optics, 105 bands, k·p interpolation between the k-points): 41 s on 4 vCPUs (AMD EPYC).", "r²SCAN single point with independent-particle optics (12 atoms, 96 k-points, 1 k-point for the optics, 30 empty bands): 14 s on 4 vCPUs (AMD EPYC).", "Together these used 9.5 vCPU-minutes."]}}